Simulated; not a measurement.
{"formula": "Ni2Fe3Sb(PO4)6", "space_group": "R3", "property": "electric field gradients and quadrupole couplings", "method": {"name": "r²SCAN+U (U = 2.4 eV on Ni and 2.5 eV on Fe)", "program": "our DFT code", "known_error": "In our tests on 74 crystals, none a known magnet or with a U, 83 quadrupole couplings lay typically 10% from the measured ones, but small ones can be far off, and in four salts with nearly degenerate d orbitals Fe's Mössbauer splittings were mostly 1.6 to 3 times too large."}, "notes": ["The gradients are for atoms at rest. Vzz is the tensor's principal value of largest size. A coupling is the size of eQVzz/h, for the isotope's tabulated quadrupole moment Q (Stone, IAEA, INDC(NDS)-0833, 2021). A site's number counts its element's sites in the structure's order.", "Spin–orbit coupling is left out, which can move the gradients at and beside Sb. In our tests it moved some heavy elements' by next to nothing, and Bi's in Bi₂Se₃ by over half.", "The gradients are those of the magnetic state, whose order, uneven filling of the orbitals or slight distortion can give a site a gradient or an asymmetry that the structure's symmetry forbids. Where it makes a site's atoms differ, the largest is given. An NQR line leaves out the hyperfine field of that order, which would split it.", "The remaining notes are on the crystal's structure and ground state.", "In our tests on oxides, the gap in r²SCAN with a U missed measured ones by 0.5 eV on average, and was about as often too wide as too narrow.", "r²SCAN+U can choose the wrong magnetic order, or give one to a crystal that really has none."], "caution": "Some of these results are doubtful; see the notes after them.", "structure": {"cell": {"a": 8.567, "c": 20.5}, "sites": [["Ni", "3a", 0, 0, -0.0011], ["Ni", "3a", 0, 0, 0.4936], ["Fe", "3a", 0, 0, 0.1384], ["Fe", "3a", 0, 0, 0.3498], ["Fe", "3a", 0, 0, 0.6368], ["Sb", "3a", 0, 0, 0.8512], ["P", "9b", 0.0037, 0.7077, 0.243], ["P", "9b", 0.0366, 0.3674, 0.4089], ["O", "9b", 0.0035, 0.1989, 0.8059], ["O", "9b", 0.0008, 0.8013, 0.3048], ["O", "9b", 0.0142, 0.1803, 0.4199], ["O", "9b", 0.0142, 0.8367, 0.9178], ["O", "9b", 0.1413, 0.6782, 0.8485], ["O", "9b", 0.1462, 0.4655, 0.3501], ["O", "9b", 0.1654, 0.6788, 0.2345], ["O", "9b", 0.1688, 0.4824, 0.7354]], "relaxed_in": "r²SCAN+U (U = 2.4 eV on Ni and 2.5 eV on Fe)", "starting_structure": "a calculated one from the Materials Project"}, "values": {"sites": {"Ni1": {"Vzz_1e21_V_per_m2": 0.28, "asymmetry": 0.0, "isotope": "61Ni", "quadrupole_coupling_size_MHz": 1.1, "highest_NQR_line_MHz": 0.55}, "Ni2": {"Vzz_1e21_V_per_m2": 0.24, "asymmetry": 0.0, "isotope": "61Ni", "quadrupole_coupling_size_MHz": 0.937, "highest_NQR_line_MHz": 0.469}, "Fe1": {"Vzz_1e21_V_per_m2": 1.75, "asymmetry": 0.0}, "Fe2": {"Vzz_1e21_V_per_m2": 0.9, "asymmetry": 0.0}, "Fe3": {"Vzz_1e21_V_per_m2": 0.67, "asymmetry": 0.0}, "Sb": {"Vzz_1e21_V_per_m2": -0.07, "asymmetry": 0.0, "Vzz_axis": "along c", "isotope": "121Sb", "quadrupole_coupling_size_MHz": 0.916, "highest_NQR_line_MHz": 0.275}, "P1": {"Vzz_1e21_V_per_m2": 3.91, "asymmetry": 0.3}, "P2": {"Vzz_1e21_V_per_m2": 3.67, "asymmetry": 0.55}, "O1": {"Vzz_1e21_V_per_m2": 14.9, "asymmetry": 0.19, "isotope": "17O", "quadrupole_coupling_size_MHz": 9.21, "highest_NQR_line_MHz": 2.75}, "O2": {"Vzz_1e21_V_per_m2": 10.3, "asymmetry": 0.14, "isotope": "17O", "quadrupole_coupling_size_MHz": 6.39, "highest_NQR_line_MHz": 1.91}, "O3": {"Vzz_1e21_V_per_m2": 9.79, "asymmetry": 0.78, "isotope": "17O", "quadrupole_coupling_size_MHz": 6.06, "highest_NQR_line_MHz": 1.66}, "O4": {"Vzz_1e21_V_per_m2": -11.8, "asymmetry": 0.86, "isotope": "17O", "quadrupole_coupling_size_MHz": 7.3, "highest_NQR_line_MHz": 1.98}, "O5": {"Vzz_1e21_V_per_m2": 9.99, "asymmetry": 0.15, "isotope": "17O", "quadrupole_coupling_size_MHz": 6.18, "highest_NQR_line_MHz": 1.85}, "O6": {"Vzz_1e21_V_per_m2": 10.3, "asymmetry": 0.15, "isotope": "17O", "quadrupole_coupling_size_MHz": 6.38, "highest_NQR_line_MHz": 1.9}, "O7": {"Vzz_1e21_V_per_m2": 9.76, "asymmetry": 0.68, "isotope": "17O", "quadrupole_coupling_size_MHz": 6.04, "highest_NQR_line_MHz": 1.69}, "O8": {"Vzz_1e21_V_per_m2": 10.3, "asymmetry": 0.73, "isotope": "17O", "quadrupole_coupling_size_MHz": 6.39, "highest_NQR_line_MHz": 1.77}}}, "ground_state": {"method": "r²SCAN+U", "program": "our DFT code", "energy_above_hull_meV_per_atom": 22, "magnetic_order": "ferrimagnetic", "kind_of_order_is_decided_in_this_method": false}, "notes_on_the_results": {"notes": ["By Löwdin's projections, Sb's p orbital along the axis of Vzz holds 0.56 electrons, and the two across it 0.56 each on average. These counts move charge from anions to cations, so they compare only between sites with like neighbours, and to about 0.03 electron. In our tests an imbalance of under 0.2 electron followed the gradient poorly.", "The gradient at Ni1 and Ni2 is less sure than the known error says. In our repeats of gradients over 0.3 × 10²¹ V/m² that passed our other checks, our DFT code's and VASP's sizes differed by over a quarter at 17 of 48 sites of Ni and 12 of 44 of Ir, against 4% of all others.", "Where the asymmetry is near 1, Vzz's sign and axis say little.", "The remaining notes are on the crystal's structure and ground state.", "The magnetic order is undecided, since the lowest states are too close to rank with confidence."]}, "run_times": {"this_property": ["Our DFT code, r²SCAN+U single point with electric field gradients (36 atoms, 98 k-points, spin-polarised): 75 s on 16 vCPUs (AMD EPYC).", "Our DFT code, r²SCAN+U single point (36 atoms, 98 k-points, spin-polarised): 79 s on 16 vCPUs (AMD EPYC).", "Together these used 41 vCPU-minutes."]}}